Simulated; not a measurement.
{"formula": "YbSbO3", "space_group": "R-3", "property": "band gap", "method": {"name": "HSE06, without phonons or spin–orbit coupling", "program": "dft", "known_error": "We have no test on such magnets, and in our tests on 44 magnetic insulators of 3d metals HSE06 missed the measured gap by 0.7 eV on average."}, "notes": ["Spin–orbit coupling, which is left out, splits a partly filled f shell, and may change this gap markedly.", "Coordinates of k are in the reciprocal axes of the conventional cell.", "The remaining notes are on the crystal's structure and ground state.", "r²SCAN binds trivalent Yb too weakly, by about 0.6 eV for each Yb atom beyond its usual error, and divalent YbCl₂ by 0.4, in our tests against measurement. It also puts Yb's filled 4f levels too high, which narrows the gap of a compound of divalent Yb or closes it.", "r²SCAN can choose the wrong magnetic order, or give one to a crystal that really has none."], "caution": "The crystal's structure or ground state is in some doubt; see the notes after the results.", "values": {"band_gap_eV": 3.27, "gap_type": "indirect, but nearly direct", "valence_top_at": "zone-boundary point k = (0, 0, 1.5)", "conduction_bottom_at": "zone-boundary point k = (0, 0.5, 1)", "least_direct_gap_eV": 3.29, "least_direct_gap_at": "zone-boundary point k = (0, 0, 1.5)", "band_gap_with_spin_orbit_eV": null}, "structure": {"cell": {"a": 5.988, "c": 14.574}, "sites": [["Yb", "6c", 0, 0, 0.1353], ["Sb", "6c", 0, 0, 0.3449], ["O", "18f", 0.0469, 0.4459, 0.4109]], "relaxed_in": "r²SCAN", "starting_structure": "a calculated one from the Alexandria database"}, "ground_state": {"method": "r²SCAN", "program": "dft", "energy_above_hull_meV_per_atom": 186, "band_gap_eV": 0.43, "band_gap_with_spin_orbit_eV": 0.43, "magnetic_order": "antiferromagnetic"}, "notes_on_the_results": {"notes": ["HSE06 was started in more than one way, since it can stay in whichever state of an open shell it begins with.", "The run that is given began from a filling of the orbitals that a search in PBEsol+U had found, with a U on the d or f orbitals in its semilocal first stage alone.", "It ends 337 meV per atom below the state that HSE06 reaches from r²SCAN's moments alone, on the same structure.", "Its orbitals have less symmetry than the structure, which wasn't relaxed in that state.", "A distortion would probably widen the gap, and an edge may lie at only some of the k-points that the structure makes equivalent.", "HSE06 with spin–orbit coupling isn't set up here for magnets. The change that the coupling makes in r²SCAN would leave a gap of 3.27 eV, but what it does to this partly filled shell there needn't hold in HSE06.", "The remaining notes are on the crystal's structure and ground state.", "The crystal's relaxation moved far from the starting structure.", "The crystal's relaxation began in space group R3 with 10 atoms in the primitive cell, and ended within 0.03 Å of the higher symmetry of space group R-3."]}, "run_times": {"this_property": ["HSE06 single point with band energies, 3 runs (10 atoms, 4×4×4 k-mesh, spin-polarised): from 11 min to 26 min (both of those: bands at 1 k-point) on 16 vCPUs (Intel Xeon), summing to 51 min.", "PBEsol+U single point (10 atoms, 16 k-points, spin-polarised): 2.6 min on 4 vCPUs (Intel Xeon).", "PBEsol+U single point, 6 runs (10 atoms, 16 k-points, spin-polarised): 8 to 96 s each on 16 vCPUs (Intel Xeon), summing to 4.5 min.", "PBEsol+U search for the lowest filling of the orbitals (10 atoms, 16 k-points, spin-polarised, light settings): 74 s on 4 vCPUs (Intel Xeon).", "Together these used 15 vCPU-hours."]}}